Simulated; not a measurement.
{"formula": "CsK2MnH6", "space_group": "I4/mmm", "property": "effective masses", "method": {"name": "r²SCAN without spin–orbit coupling or phonons, as the bare bands' conductivity masses, averaged over each edge's carriers at 300 K", "program": "The DFT code and BoltzTraP2 26.3.1", "known_error": "We have no test on magnets or on bands as narrow as its holes', whose masses depend strongly on the functional, and whose real carriers often hop as small polarons."}, "notes": ["A carrier's mass is the harmonic mean over directions.", "The distance to the next band is the least at one k-point, among the states within 0.1 eV of the edge.", "The masses are averaged over magnetic domains.", "The moments are held in their order, which a real crystal may have lost at 300 K. Another order, even of nearly the same energy, can halve or double a heavy mass.", "The magnetic cell is 4 times as large as the crystal's primitive cell. That folds the bands, so the next band can be the same one, brought from another wavevector.", "The remaining notes are on the crystal's structure and ground state.", "r²SCAN can choose the wrong magnetic order, or give one to a crystal that really has none."], "caution": "Some of these results are doubtful; see the notes after them.", "structure": {"cell": {"a": 5.837, "c": 9.318}, "sites": [["Cs", "2a", 0, 0, 0], ["K", "4d", 0, 0.5, 0.25], ["Mn", "2b", 0, 0, 0.5], ["H", "4e", 0, 0, 0.3189], ["H", "8j", 0.217, 0.5, 0]], "relaxed_in": "r²SCAN", "starting_structure": "a calculated one, made by putting other elements into a structure from the Materials Project or the Crystallography Open Database and relaxing it with the learned potential PET-OMat"}, "values": {"electron_mass_mₑ": 0.99, "electron_masses_by_direction_mₑ": {"in the ab plane": 1.1, "along c": 0.85}, "electron_density_of_states_mass_mₑ": 0.99, "effective_density_of_conduction_states_at_300_K_per_cm3": 2.5e+19, "distance_to_the_next_conduction_band_of_its_spin_eV": 0.24, "hole_mass_mₑ": 21, "hole_masses_by_direction_mₑ": {"in the ab plane": 29, "along c": 14}, "hole_density_of_states_mass_mₑ": 15, "effective_density_of_valence_states_at_300_K_per_cm3": 1.4e+21, "distance_to_the_next_valence_band_of_its_spin_eV": 0.0}, "ground_state": {"method": "r²SCAN", "program": "dft", "energy_above_hull_meV_per_atom": 45, "magnetic_order": "antiferromagnetic"}, "notes_on_the_results": {"notes": ["The gap of these bands, 0.49 eV, is well under HSE06's, 2.04, but HSE06 can overstate the gaps of such compounds, so either may be the nearer.", "The real crystal may be a metal, without these band edges.", "The remaining notes are on the crystal's structure and ground state.", "In its magnetic order, a distortion strains the crystal by up to 0.2% and shifts atoms by up to 0.01 Å, which is averaged out in the structure that is given.", "Without a U, the gap in r²SCAN of a compound with moments on an open d shell can be several times too narrow."]}, "run_times": {"this_property": ["r²SCAN single point with band energies, 6 runs (40 atoms, 128 k-points, spin-polarised): from 2.5 min (bands at 50 k-points) to 4.9 min (bands at 320 k-points) on 16 vCPUs (Intel Xeon), summing to 23 min.", "BoltzTraP2, band interpolation and Boltzmann transport (40 atoms, 10 bands, 563 irreducible k-points): 5 s on 4 vCPUs (Intel Xeon).", "Together these used 6.1 vCPU-hours."]}}